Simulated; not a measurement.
{"material": "amorphous Si₆₈Y₂₄Sr₈ oxide", "nominal_atomic_percent": {"O": 64.29, "Si": 24.29, "Sr": 2.86, "Y": 8.57}, "how_its_cells_were_made": "The learned potential PET-MAD-S 1.6 cooled 6 melts of about 98 atoms (starting temperature 3900 to 4500 K) at 85 to 99 K/ps, with its pressure corrected to DFT's, to 45% of their starting temperature, and then to 300 K in a few ps. VASP, in r²SCAN+rVV10 without spin, then relaxed each glass's atoms and volume at 0 K. Springs kept the hot anions from pairing. So fast a quench leaves more disorder than a real glass has, and the composition may really crystallise or unmix.", "cell": "Number 6 of 6. One cell's values scatter about the glass's.", "atoms_in_the_cell": {"O": 63, "Si": 24, "Sr": 3, "Y": 8}, "structure": {"method": "A learned potential's quench, last relaxed in r²SCAN+rVV10 by our DFT code.", "cubic_cell_side_angstrom": 10.932, "positions_angstrom": {"O": [[10.66, 3.99, 10.42], [7.05, 0.51, 6.12], [8.57, 7.99, 1.34], [5.71, 6.02, 2.36], [3.08, 6.82, 10.55], [6.63, 4.2, 4.36], [4.07, 3.93, 6.55], [7.15, 10.45, 8.75], [2.91, 9.12, 7.65], [5.49, 2.7, 8.98], [0.28, 6.47, 0.11], [1.21, 2.98, 3.6], [9.3, 2.45, 1.15], [7.09, 8.18, 9.85], [1.0, 2.03, 0.89], [10.87, 5.71, 8.5], [3.87, 3.73, 3.59], [2.46, 4.5, 1.67], [7.66, 10.28, 0.51], [0.23, 10.52, 0.63], [9.48, 9.78, 9.76], [8.36, 2.44, 3.87], [6.44, 8.25, 6.69], [2.01, 5.47, 4.14], [4.3, 10.55, 3.82], [8.02, 6.35, 5.89], [1.48, 4.07, 7.21], [5.19, 0.51, 1.46], [5.29, 5.43, 10.65], [4.47, 9.69, 10.41], [8.76, 5.95, 10.0], [2.74, 10.78, 1.23], [3.84, 1.38, 10.44], [0.32, 9.13, 6.99], [9.22, 9.74, 2.81], [0.96, 10.67, 8.91], [9.01, 8.04, 7.89], [8.37, 4.91, 1.62], [9.28, 10.78, 7.22], [6.86, 7.73, 4.1], [2.94, 2.34, 8.27], [10.52, 1.25, 4.94], [6.98, 10.47, 3.06], [7.55, 3.4, 10.41], [3.27, 4.86, 8.97], [1.17, 8.26, 9.49], [4.67, 0.43, 7.96], [6.66, 3.03, 1.87], [10.34, 1.45, 9.86], [4.97, 6.89, 8.52], [7.16, 4.48, 7.98], [1.12, 8.03, 4.05], [2.08, 1.25, 5.46], [6.25, 8.5, 1.78], [7.95, 1.96, 8.21], [1.62, 8.22, 1.32], [5.8, 1.67, 3.79], [4.23, 7.72, 3.6], [8.84, 8.93, 5.5], [0.63, 6.38, 6.13], [10.36, 6.15, 3.73], [10.04, 4.18, 6.36], [1.16, 0.36, 3.04]], "Si": [[1.62, 7.44, 10.82], [2.33, 4.12, 3.23], [0.81, 6.51, 4.53], [3.02, 3.89, 7.72], [1.44, 9.21, 8.2], [4.28, 1.64, 8.91], [10.69, 10.78, 10.02], [5.69, 7.54, 2.96], [8.03, 3.48, 1.01], [4.13, 0.02, 0.34], [4.18, 6.04, 9.62], [5.51, 0.25, 3.01], [0.23, 5.1, 7.05], [7.8, 9.41, 1.92], [9.63, 9.14, 6.98], [1.28, 0.54, 1.43], [7.05, 3.18, 8.86], [10.56, 2.54, 0.14], [1.03, 1.5, 4.29], [7.86, 9.6, 9.99], [10.31, 5.55, 10.01], [6.86, 2.86, 3.53], [7.75, 0.49, 7.55], [7.53, 7.86, 5.57]], "Sr": [[0.37, 1.73, 7.27], [4.39, 1.53, 5.76], [4.77, 5.54, 5.09]], "Y": [[7.42, 6.59, 8.17], [10.48, 7.94, 2.26], [8.83, 4.71, 4.65], [7.2, 6.53, 0.58], [8.66, 0.26, 4.49], [4.58, 4.29, 1.49], [2.74, 9.16, 3.12], [5.0, 9.17, 8.33]]}}, "density": {"method": "The volume that VASP's r²SCAN+rVV10 gave after the learned potential's quench.", "known_error": "It was 4% from the measured density (root mean square) in 45 oxide glasses and dense films.", "g_per_cm3": 3.38}, "thermal_conductivity": {"method": "Calculated by the harmonic theory of Allen and Feldman, in r²SCAN+rVV10 without spin, by our plane-wave PAW DFT code. That relaxed the cell's atoms again at its volume, to 0.003 eV/Å, and found its force constants by perturbation theory, at 500 eV and Γ. They were interpolated to 4×4×4 wavevectors, with the long-ranged forces of the Born charges. A mode's diffusivity sums its couplings to the others by the heat flux, and we gave that sum's delta function a Gaussian's standard deviation of 1.4 meV, which is four spacings of the lower half of the modes. The modes have Bose–Einstein statistics, and the structure is frozen at every temperature. Anharmonicity, the long free paths of sound waves, any electrons' heat and a film's interfaces are left out.", "known_error": "It usually reads low, and it failed its check on films. For about 55 bulk oxide glasses at room temperature, it gave a median 0.8 of the measured value, and 0.65 to 1.1 for eight in ten. About a quarter of those were measured as diffusivities, which we multiplied by our own heat capacities. For 19 oxide and nitride films the median was 0.8 too, but that range was 0.5 to 1.6, and it predicted the changes between one laboratory's films no better than assuming none. In–Zn and In–Ga–Zn oxides read 0.45 to 0.75, and no oxide of Hf or Zr could be checked. Other temperatures are nearly unchecked, and the cold values can be much lower still, as Si₃N₄'s was at 100 K.", "at_300_k_w_per_m_k": 0.735, "along_x_y_and_z_at_300_k_w_per_m_k": [0.741, 0.75, 0.713], "by_temperature_w_per_m_k": {"100 K": 0.401, "150 K": 0.532, "200 K": 0.622, "250 K": 0.686, "300 K": 0.735, "400 K": 0.802, "500 K": 0.845, "600 K": 0.874}}, "dielectric_response": {"method": "Perturbation theory in r²SCAN+rVV10 by our DFT code, on a shifted 2×2×2 mesh, with the ions' part from the harmonic modes at Γ. One soft mode can dominate that part in a cell.", "known_error": "These weren't themselves checked against measurements. In 356 oxide cells both constants were a median 2% above those of a method in VASP, whose static constant erred by about 25% against measured oxides. That one was 1.6 to 1.8 times too high for five of nine films with much La or Zr, and only 0.4 to 0.6 of the four highest measured constants, those of Nb₂O₅, SrTa₂O₆, LaLuO₃ and a bismuth borate.", "electronic_dielectric_constant": 2.74, "static_dielectric_constant": 8.01, "mean_born_charges_e": {"O": -1.82, "Si": 3.24, "Sr": 2.51, "Y": 3.64}}, "run_times": ["r²SCAN+rVV10 relaxation, perturbation theory with a field and Allen–Feldman sums in our DFT code (98 atoms): 424 s on 16 vCPUs (AMD EPYC)."]}